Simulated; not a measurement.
{"formula": "C18H15N5O", "space_group": "P-1", "property": "spin–orbit splittings at the band edges", "method": {"name": "r²SCAN with spin–orbit coupling", "program": "dft", "known_error": "In our tests on 11 semiconductors with no atom heavier than tellurium, r²SCAN's split-off energies were typically 5% under the measured ones (in Carrier and Wei, arXiv:cond-mat/0403409), while its gaps are usually too narrow, and its spin splittings have had only one test against measurement (Sakano et al., arXiv:1205.3005)."}, "notes": ["The bands, and so the gap, were made self-consistent with spin–orbit coupling, with no atom moved.", "The crystal has an inversion, which with time reversal keeps every level twofold, so no band's spins are split.", "Coordinates of k are in the reciprocal axes of the conventional cell.", "The remaining notes are on the crystal's structure and ground state.", "In a crystal of molecules, the gap in r²SCAN+rVV10 was typically 35 to 45% narrower than by G₀W₀ in our tests."], "caution": "The crystal's structure or ground state is in some doubt; see the notes after the results.", "structure": {"cell": {"a": 7.566, "b": 9.452, "c": 11.349, "alpha": 105.14, "beta": 103.2, "gamma": 100.52}, "sites": [["C", "2i", 0.025, 0.3108, 0.3471], ["C", "2i", 0.0919, 0.4674, 0.3929], ["C", "2i", 0.1061, 0.5047, 0.7793], ["C", "2i", 0.1148, 0.7561, 0.7693], ["C", "2i", 0.1403, 0.8802, 0.1979], ["C", "2i", 0.1346, 0.8884, 0.0773], ["C", "2i", 0.181, 0.6596, 0.8336], ["C", "2i", 0.1977, 0.919, 0.8186], ["C", "2i", 0.2636, 0.0058, 0.0643], ["C", "2i", 0.2721, 0.023, 0.9417], ["C", "2i", 0.3331, 0.1421, 0.8119], ["C", "2i", 0.3831, 0.0935, 0.2933], ["C", "2i", 0.357, 0.2469, 0.6333], ["C", "2i", 0.3866, 0.1122, 0.1769], ["C", "2i", 0.405, 0.4892, 0.199], ["C", "2i", 0.4072, 0.2602, 0.7629], ["C", "2i", 0.4299, 0.3687, 0.5965], ["C", "2i", 0.4675, 0.6044, 0.1524], ["H", "2i", 0.0419, 0.7901, 0.2103], ["H", "2i", 0.0291, 0.8055, 0.9951], ["H", "2i", 0.0803, 0.2415, 0.4011], ["H", "2i", 0.123, 0.7559, 0.4329], ["H", "2i", 0.1587, 0.4282, 0.8266], ["H", "2i", 0.2013, 0.522, 0.4829], ["H", "2i", 0.2293, 0.9141, 0.4318], ["H", "2i", 0.211, 0.9491, 0.6405], ["H", "2i", 0.2937, 0.7055, 0.9224], ["H", "2i", 0.2603, 0.1454, 0.5624], ["H", "2i", 0.3119, 0.3821, 0.1335], ["H", "2i", 0.3947, 0.3617, 0.4965], ["H", "2i", 0.4239, 0.5894, 0.0513], ["H", "2i", 0.4836, 0.1716, 0.3809], ["H", "2i", 0.4859, 0.2076, 0.1732], ["O", "2i", 0.1843, 0.8613, 0.4884], ["N", "2i", 0.0279, 0.5597, 0.3325], ["N", "2i", 0.2629, 0.9791, 0.3051], ["N", "2i", 0.2338, 0.9987, 0.7385], ["N", "2i", 0.3559, 0.1603, 0.935], ["N", "2i", 0.4559, 0.4997, 0.3225]], "relaxed_in": "r²SCAN+rVV10", "starting_structure": "a measured one from the Crystallography Open Database"}, "values": {"r²SCAN_gap_without_the_coupling_eV": 2.72, "r²SCAN_gap_with_the_coupling_eV": 2.72, "valence_top_at": "zone-boundary point k = (0.5, 0, 0)", "conduction_bottom_at": "zone-boundary point k = (−0.5, 0.5, 0.5)", "valence_spin_splitting_meV": 0, "valence_spin_splitting_coefficient_α_eV_Å": 0, "conduction_spin_splitting_meV": 0, "conduction_spin_splitting_coefficient_α_eV_Å": 0}, "ground_state": {"method": "r²SCAN+rVV10", "program": "dft", "energy_above_hull_meV_per_atom": 200, "magnetic_order": "none"}, "notes_on_the_results": {"notes": ["Without the coupling, neither edge is a threefold level that lies clear of the other bands, so no split-off energy is given.", "The remaining notes are on the crystal's structure and ground state.", "Its volume ends 8% smaller and its cell's a ends 7% shorter than in the measured structure from which it began. The calculation leaves out thermal and zero-point expansion."]}, "run_times": {"this_property": ["r²SCAN single point, 2 runs (78 atoms): 17 s (18 k-points) and 39 s (60 k-points) on 16 vCPUs (Intel Xeon).", "r²SCAN single point with band energies, 2 runs (78 atoms, 18 k-points): 40 s (bands at 87 k-points) and 75 s (bands at 76 k-points) on 16 vCPUs.", "r²SCAN+SOC single point with band energies (78 atoms, 18 k-points, with a search for the band edges over many further k-points): 85 s on 16 vCPUs (Intel Xeon).", "Together these used 68 vCPU-minutes."]}}